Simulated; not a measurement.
{"formula": "Cs2Ag2TiS4", "space_group": "P4_2/mcm", "property": "the gap in a hybrid that is tuned to an exact condition in this crystal", "method": {"name": "an optimally tuned hybrid, starting from the crystal as relaxed in r²SCAN+rVV10", "program": "Our DFT code; Quantum ESPRESSO 7.5 and the patched development version 8.0dev_s227 for the tuning; Wannier90 4.0.3", "run_in": "an optimally tuned hybrid with spin–orbit coupling", "in_general": "It is a PBE-based variant of Wing et al.'s hybrid (arXiv:2012.03278). Exact exchange has a share 1/ε∞ at long range. At short range it is tuned until removing an electron from a valence Wannier function costs its level's depth. Elements beyond Ni bring spin–orbit coupling. On 16 simple solids' measured cells, ours missed measured gaps by 0.13 eV on average, 0.4 at worst, allowing for omitted zero-point motion. Quantum ESPRESSO gives the energies, Wannier90 the function, pydefect the images' term and our DFT code the bands. Our own scripts find the share and the function's level and spread, and take spin–orbit coupling and off-mesh edges from a simpler hybrid.", "caveats": ["With r²SCAN's permittivity in place of a hybrid's, this version's gaps lay 0.1 eV under the published method's on average in 16 solids, and 0.3 eV under at most."]}, "notes": ["The crystal as relaxed in r²SCAN+rVV10 was calculated, with no atom moved, in a hybrid based on PBE whose share of exact exchange changes smoothly with the distance between electrons, from one value to another, and is half-way at 1.3 Å. That distance, set by a range parameter of 0.2 per bohr, is held fixed. Quantum ESPRESSO and Wannier90 tuned the share, and our DFT code gave the bands."], "values": {"band_gap_by_the_optimally_tuned_hybrid_in_eV": 2.96, "excess_of_the_least_direct_gap_over_the_band_gap_by_the_optimally_tuned_hybrid_in_eV": 0.52, "tuned_share_of_exact_exchange_at_short_range_in_%": 26.3, "spread_of_the_Wannier_function_that_it's_tuned_on_in_Å²": 2.59}, "structure": {"cell": {"a": 6.005, "c": 13.597}, "sites": [["Cs", "4i", 0.2714, 0.2714, 0], ["Ag", "4e", 0, 0.5, 0.25], ["Ti", "2b", 0, 0, 0.25], ["S", "8o", 0.2158, 0.2158, 0.3513]], "relaxed_in": "r²SCAN+rVV10", "starting_structure": "a measured one from the Crystallography Open Database"}, "notes_on_the_results": {"notes": ["At long range the share is 21.5%, the inverse of the electronic permittivity, which by perturbation theory in r²SCAN is 4.65, the mean of the principal values 4.12, 4.91 and 4.91.", "The share at short range was tuned on a Wannier function of the topmost isolated valence bands (22 per formula unit). Of the functions nearest to S, which make up 77% of the levels near the valence top, it had the highest mean level in a first trial. Its centre is at S, and its spread is 2.59 Å².", "In exact theory, taking an electron out of the highest filled level costs just that level's depth. A solid's bands are too spread out to show whether a hybrid obeys this, so it is asked of the function. In a cell of 72 atoms, with 0.35 eV added for the hole's periodic images, taking the electron out cost 0.02 eV more than the depth at a share of 25%, and 0.05 eV less than the depth at a share of 29%. A straight line through those gives the tuned share, 26.3%. An error of a tenth in the images' term would move that by 1.9 points.", "Band gap in the tuned hybrid, with spin–orbit coupling: 2.96 eV, indirect, from M to Γ. The least direct gap is 3.48 eV, at M. Without the coupling the band gap is the same. The change that the coupling makes was found on a coarser k-mesh."]}, "run_times": {"this_calculation": ["Our DFT code, r²SCAN DFPT permittivity and Born charges with their ground state (18 atoms, 32 k-points, further k-points of its own for the field's response): 26 s on 16 vCPUs (AMD EPYC).", "pydefect, image-charge correction: 2 s on 4 vCPUs (AMD EPYC).", "Our DFT code, PBE-based global hybrid single point with band energies, 2 runs (18 atoms): 60 s (8 k-points, bands at 3 k-points) and 75 s (18 k-points, bands at 4 k-points) on 16 vCPUs.", "Our DFT code, range-separated hybrid single point, 2 runs (18 atoms): 43 s (8 k-points) and 2.3 min (18 k-points) on 16 vCPUs (Intel Xeon).", "Our DFT code, r²SCAN+SOC single point with band energies (18 atoms, 16 k-points, with a search for the band edges over many further k-points): 13 s on 16 vCPUs (AMD EPYC).", "Our DFT code, PBE-based global hybrid+SOC single point (18 atoms, 8 k-points): 5.5 min on 16 vCPUs (Intel Xeon)."]}}